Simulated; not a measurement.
{"material": "amorphous SiO₂/largely crystalline HfO₂ with an oxide layer of 50% Gd and 50% La, at 10.9×10¹⁴ cations/cm²", "family": "thinner and thicker dipole layers between amorphous silica and largely crystalline hafnia", "design": {"dopant": "Gd", "codopant": "La", "share": 50, "cations": 12}, "added_cations_1e14_per_cm2": {"Gd": 5.44, "La": 5.44}, "method": "Learned potentials made this structure. NEP89 quenched the two films, and PET-MAD relaxed them, and then, with every mass set to 25 u, melted the middle of the stack at 5000 K, held it at 3200 K for 4.5 ps, cooled it to 1400 K in 9 ps and then to 100 K, and relaxed it. r²SCAN in VASP at 420 eV (PAW, Γ point, dipole correction) then relaxed it for up to 12 steps, towards 0.12 eV/Å. Atoms tagged 0 stayed where the potentials put them, and those tagged 2 moved as one body. A threshold shift is the vacuum step of a blank, which is the same stack with a layer of HfO₂, less this stack's. The learned potential is poor for open 4f shells, so it melted Y in place of Gd, and only the DFT relaxation tells the two apart. There Gd is trivalent, with its 4f electrons held in the core, so their levels are left out of the gap. Our DFT code has no PAW file of Eu, Gd or Yb with 4f in the core, so VASP calculated these cells. The undoped ones are our DFT code's. The blank's layer has as many cations as this one. What HSE06 adds to the blank is taken from a blank with eight. No cell was tested for whether bonds still join the silica to the hafnia.", "check_against_measurements": "At this dose the method failed its check. With La, Al and Y, mean shifts from the blank were 0.37 V off, where predicting no shift gives 0.29, though the three came out in the measured order. From the stack with no layer, which wasn't the check's zero, they were 0.20 V off. The measured values were interpolated or scaled from other doses, and the other elements and quantities are unchecked at this one. Measured with Gd alone, in other stacks: about −0.35 V from a cap of unknown dose, though +0.11 V without the gate's silicon overlayer (Caraveo-Frescas et al., Applied Physics Letters, 2012). Measured with La alone, in other stacks: −55 mV for each 10¹⁴/cm² (Suarez-Segovia et al., IEEE Electron Device Letters), and −0.35 V from a cap of unknown dose (Sato et al., VLSI Symposium 2008).", "limits": "There is no silicon channel, gate metal or fixed charge, and the layer was put at the interface by hand. The potentials have no explicit long-range electrostatics. PET-MAD's energies favour large dipoles more than r²SCAN's do, so it probably exaggerates differences between layers. The slab's free faces can set its gap. The melt's height is fixed by an assumed volume for each oxide, which the added thickness mostly repeats.", "note": "This is one small glass. Its step scatters from glass to glass by 0.6 to 1.2 V, depending on the layer, so only the mean of many is a prediction. A state's shares are of its weight inside VASP's PAW spheres, and another division would give other shares.", "zero_of_the_shifts": "The blank only adds HfO₂ to HfO₂, which should shift nothing, yet its vacuum step lies 0.41 ± 0.05 V from that of the stack with no layer, for an unknown cause. So the zero of these shifts is unsure by about that much, and those from the blank were mostly more negative than the measured ones.", "threshold_shift_of_all_cells_V": {"mean": -0.717, "standard_error": 0.077, "cells": 127, "mean_from_the_stack_with_no_layer": -0.307}, "r2SCAN": {"vacuum_step_hafnia_less_silica_eV": -1.129, "slab_gap_eV": 3.994, "highest_filled_state_shares": {"O": 0.91, "Si": 0.0, "Hf": 0.09, "Gd": 0.0, "La": 0.0}, "lowest_empty_state_shares": {"O": 0.15, "Si": 0.0, "Hf": 0.84, "Gd": 0.0, "La": 0.0}, "threshold_shift_V": -0.754, "largest_force_left_eV_per_angstrom": 0.302, "dopants": {"Gd": {"effective_coordination_number": 5.02, "oxygen_bond_angstrom": 2.265, "share_of_its_oxygens_on_Si": 0.43, "share_of_its_oxygens_on_Hf": 0.57}, "La": {"effective_coordination_number": 5.53, "oxygen_bond_angstrom": 2.449, "share_of_its_oxygens_on_Si": 0.42, "share_of_its_oxygens_on_Hf": 0.62}}, "Si_O_Si_bridges": 37, "oxygens_on_one_Si": 22, "O_O_bonds": 0}, "structure_from_the_learned_potentials": {"cell_angstrom": [10.5, 10.5, 31.0], "elements": "O O O Si O O O Si Si Si O O O O Si O O O O O O O O O O Si Si O O O Si Si O Si O O Si O O O Si Si Si O Si O O Si O O O O O O O O Si O Si O O Si Si O Si O Si Si O Si O O O Hf O O Hf O O Hf O O O Hf O O Hf Hf Hf O O Hf Hf O O O Hf Hf O O O O O O O Hf O Hf Hf Hf O O O O O O O Hf O O Hf O O Hf O Hf O O O Hf Hf O Hf O O O O O O O O Hf Hf O Gd Gd O O O O O Gd O O O La O La O La O O O O Gd La O O Gd La O O Gd La", "tags": "100111011010110110000010100110101110001000001010011100100010110000110111221221111112122221112211212222122111121212221111221121111111212112222121111111111111111111111111111111", "positions_angstrom": [[6.552, 9.443, 12.532], [8.244, 7.063, 5.19], [1.873, 1.411, 7.009], [8.163, 8.719, 18.185], [4.893, 3.227, 13.102], [2.367, 6.236, 10.2], [1.326, 9.439, 7.278], [6.65, 6.345, 10.736], [0.097, 3.02, 9.478], [7.905, 9.722, 8.485], [1.987, 10.261, 15.991], [9.821, 8.393, 6.468], [9.074, 9.232, 12.311], [3.474, 0.498, 11.624], [4.308, 3.884, 6.398], [0.976, 10.062, 11.957], [6.176, 5.046, 11.625], [9.495, 9.501, 8.815], [7.973, 9.884, 5.274], [5.726, 4.216, 5.675], [7.394, 2.097, 5.542], [3.8, 10.243, 7.503], [8.517, 2.134, 13.176], [7.485, 3.846, 7.591], [7.371, 5.798, 9.382], [7.238, 3.66, 5.978], [0.405, 1.994, 6.758], [1.792, 3.396, 9.487], [7.755, 7.122, 11.644], [1.698, 5.361, 7.745], [3.509, 10.192, 15.27], [2.68, 9.256, 8.126], [4.128, 3.664, 10.707], [2.404, 9.873, 11.246], [10.259, 2.162, 10.778], [7.784, 0.582, 7.604], [1.443, 4.853, 6.214], [3.001, 4.612, 5.704], [6.549, 2.395, 11.076], [8.394, 4.509, 5.2], [8.338, 4.94, 8.449], [3.43, 1.327, 7.399], [1.965, 6.646, 8.684], [0.536, 7.417, 8.741], [7.713, 8.336, 12.74], [4.382, 4.26, 8.002], [9.559, 4.291, 9.367], [0.031, 8.687, 7.871], [7.431, 8.528, 7.447], [2.36, 9.766, 9.624], [3.092, 8.412, 11.624], [2.802, 9.055, 18.489], [0.649, 3.451, 6.122], [0.347, 5.81, 5.411], [7.141, 10.018, 9.854], [4.195, 2.248, 6.311], [9.213, 5.822, 5.726], [9.158, 5.789, 7.353], [5.581, 3.533, 11.638], [9.852, 1.128, 5.878], [0.82, 7.622, 18.789], [0.127, 8.802, 12.615], [8.248, 0.815, 6.05], [3.086, 7.684, 8.065], [8.273, 8.459, 6.031], [10.147, 2.132, 8.154], [2.251, 6.951, 11.683], [3.478, 3.446, 9.228], [3.798, 1.894, 8.871], [9.475, 2.566, 14.36], [0.699, 7.471, 11.847], [5.48, 7.383, 10.419], [9.273, 1.012, 23.534], [5.35, 9.848, 24.235], [10.296, 1.41, 18.972], [4.076, 2.706, 25.433], [5.549, 6.169, 23.922], [6.794, 9.617, 18.306], [9.974, 5.722, 21.787], [1.576, 2.801, 18.819], [1.701, 4.99, 18.026], [2.166, 6.158, 22.055], [5.165, 6.089, 21.84], [2.969, 7.731, 25.179], [2.671, 9.307, 21.28], [1.181, 4.382, 23.74], [5.443, 2.635, 23.892], [7.903, 0.969, 25.071], [0.511, 6.378, 23.722], [9.47, 9.392, 17.533], [7.697, 3.231, 20.956], [4.701, 9.35, 18.081], [2.729, 4.384, 25.042], [3.53, 9.686, 25.628], [9.023, 3.804, 23.242], [7.376, 6.716, 22.909], [0.111, 2.58, 23.999], [3.706, 0.548, 21.314], [6.148, 8.117, 24.724], [6.998, 5.956, 25.42], [3.935, 4.289, 23.397], [6.463, 4.354, 23.516], [5.319, 9.482, 22.082], [8.863, 9.49, 25.033], [1.275, 8.326, 24.27], [1.004, 4.425, 21.498], [9.636, 7.914, 23.193], [1.772, 1.811, 15.8], [6.292, 2.207, 19.955], [8.124, 7.59, 24.594], [5.028, 0.372, 19.788], [9.272, 2.638, 25.552], [7.666, 5.803, 20.042], [1.598, 2.714, 25.605], [1.699, 6.14, 25.484], [1.253, 0.723, 24.064], [5.602, 5.003, 16.01], [8.018, 5.11, 21.818], [2.672, 3.577, 15.006], [3.774, 8.883, 14.434], [10.36, 9.819, 23.471], [4.003, 7.759, 23.521], [10.379, 10.184, 21.506], [4.193, 4.437, 21.207], [6.287, 0.026, 25.81], [2.566, 6.867, 18.175], [2.989, 2.3, 17.387], [4.861, 2.445, 21.655], [8.545, 4.367, 17.47], [3.793, 7.612, 21.401], [6.698, 9.411, 20.509], [10.041, 6.467, 16.33], [8.035, 4.282, 24.918], [3.595, 6.214, 19.804], [6.566, 0.907, 23.506], [7.754, 7.266, 17.543], [2.309, 1.166, 20.011], [6.797, 2.721, 25.401], [9.428, 6.015, 24.93], [3.953, 0.909, 23.557], [4.154, 5.997, 25.442], [8.914, 2.454, 17.582], [2.828, 1.105, 25.203], [4.534, 7.485, 17.273], [0.474, 8.453, 16.203], [8.341, 1.165, 11.355], [0.69, 2.533, 22.064], [0.484, 2.886, 16.954], [3.417, 1.17, 14.522], [7.66, 7.65, 14.188], [2.223, 6.838, 16.106], [9.414, 1.701, 21.071], [8.396, 8.487, 19.817], [4.642, 10.466, 16.411], [10.461, 3.856, 19.842], [9.658, 5.964, 18.839], [5.216, 8.15, 19.848], [8.053, 5.776, 15.425], [0.529, 1.992, 14.19], [5.935, 5.963, 18.516], [9.67, 4.182, 14.604], [2.8, 6.045, 12.877], [6.999, 2.14, 18.111], [2.537, 3.78, 20.381], [0.949, 9.793, 19.642], [4.131, 6.712, 14.769], [8.787, 1.919, 15.718], [0.301, 8.644, 14.167], [5.286, 9.433, 10.897], [4.918, 2.88, 15.794], [5.284, 3.973, 19.592], [7.516, 0.681, 20.66], [0.993, 4.922, 15.883], [2.69, 2.613, 12.634]]}, "structure_after_r2SCAN": {"cell_angstrom": [10.5, 10.5, 31.0], "elements": "O O O Si O O O Si Si Si O O O O Si O O O O O O O O O O Si Si O O O Si Si O Si O O Si O O O Si Si Si O Si O O Si O O O O O O O O Si O Si O O Si Si O Si O Si Si O Si O O O Hf O O Hf O O Hf O O O Hf O O Hf Hf Hf O O Hf Hf O O O Hf Hf O O O O O O O Hf O Hf Hf Hf O O O O O O O Hf O O Hf O O Hf O Hf O O O Hf Hf O Hf O O O O O O O O Hf Hf O Gd Gd O O O O O Gd O O O La O La O La O O O O Gd La O O Gd La O O Gd La", "tags": "100111011010110110000010100110101110001000001010011100100010110000110111221221111112122221112211212222122111121212221111221121111111212112222121111111111111111111111111111111", "positions_angstrom": [[6.53, 9.428, 12.528], [8.244, 7.063, 5.19], [1.873, 1.411, 7.009], [8.389, 8.664, 18.14], [5.013, 3.192, 13.076], [2.359, 6.232, 10.202], [1.326, 9.439, 7.278], [6.651, 6.342, 10.719], [0.121, 3.035, 9.469], [7.905, 9.722, 8.485], [2.221, 10.24, 15.927], [9.821, 8.393, 6.468], [9.046, 9.142, 12.404], [3.388, 0.503, 11.633], [4.308, 3.884, 6.398], [0.869, 10.001, 11.851], [6.222, 5.033, 11.606], [9.495, 9.501, 8.815], [7.973, 9.884, 5.274], [5.726, 4.216, 5.675], [7.394, 2.097, 5.542], [3.8, 10.243, 7.503], [8.66, 2.109, 13.147], [7.485, 3.846, 7.591], [7.357, 5.811, 9.353], [7.238, 3.66, 5.978], [0.405, 1.994, 6.758], [1.814, 3.418, 9.475], [7.767, 7.123, 11.602], [1.698, 5.361, 7.745], [3.729, 10.149, 15.193], [2.68, 9.256, 8.126], [4.179, 3.654, 10.694], [2.341, 9.867, 11.228], [10.321, 2.166, 10.768], [7.784, 0.582, 7.604], [1.443, 4.853, 6.214], [3.001, 4.612, 5.704], [6.62, 2.392, 11.025], [8.394, 4.509, 5.2], [8.338, 4.94, 8.449], [3.43, 1.327, 7.399], [1.965, 6.646, 8.684], [0.536, 7.417, 8.741], [7.652, 8.286, 12.748], [4.382, 4.26, 8.002], [9.564, 4.292, 9.357], [0.031, 8.687, 7.871], [7.431, 8.528, 7.447], [2.358, 9.777, 9.61], [3.026, 8.411, 11.614], [3.031, 8.972, 18.37], [0.649, 3.451, 6.122], [0.347, 5.81, 5.411], [7.134, 9.985, 9.849], [4.195, 2.248, 6.311], [9.213, 5.822, 5.726], [9.158, 5.789, 7.353], [5.645, 3.516, 11.601], [9.852, 1.128, 5.878], [1.066, 7.534, 18.692], [0.114, 8.746, 12.626], [8.248, 0.815, 6.05], [3.086, 7.684, 8.065], [8.273, 8.459, 6.031], [10.147, 2.132, 8.154], [2.25, 6.924, 11.701], [3.494, 3.448, 9.228], [3.798, 1.894, 8.871], [9.659, 2.506, 14.315], [0.678, 7.382, 11.906], [5.443, 7.362, 10.478], [9.5, 0.943, 23.445], [5.576, 9.779, 24.146], [10.539, 1.36, 18.89], [4.302, 2.637, 25.344], [5.775, 6.1, 23.834], [7.005, 9.542, 18.218], [10.193, 5.628, 21.707], [1.816, 2.754, 18.745], [1.92, 4.932, 17.954], [2.37, 6.112, 21.988], [5.388, 6.02, 21.759], [3.195, 7.662, 25.09], [2.932, 9.246, 21.158], [1.408, 4.313, 23.651], [5.669, 2.567, 23.803], [8.129, 0.9, 24.982], [0.738, 6.309, 23.633], [9.702, 9.35, 17.514], [7.886, 3.174, 20.888], [4.927, 9.274, 17.991], [2.955, 4.316, 24.953], [3.756, 9.617, 25.539], [9.246, 3.723, 23.16], [7.605, 6.628, 22.838], [0.337, 2.511, 23.91], [3.931, 0.478, 21.227], [6.375, 8.048, 24.635], [7.224, 5.887, 25.331], [4.162, 4.22, 23.308], [6.69, 4.285, 23.426], [5.548, 9.408, 22.0], [9.089, 9.421, 24.944], [1.501, 8.257, 24.181], [1.239, 4.364, 21.426], [9.859, 7.848, 23.111], [1.99, 1.766, 15.735], [6.507, 2.136, 19.883], [8.35, 7.521, 24.505], [5.247, 0.294, 19.697], [9.498, 2.57, 25.463], [7.9, 5.73, 19.978], [1.824, 2.646, 25.516], [1.926, 6.071, 25.394], [1.479, 0.654, 23.975], [5.849, 4.917, 15.931], [8.242, 5.036, 21.743], [2.851, 3.493, 14.912], [3.968, 8.847, 14.336], [10.587, 9.75, 23.382], [4.229, 7.69, 23.432], [10.639, 10.122, 21.441], [4.424, 4.37, 21.114], [6.513, -0.043, 25.721], [2.812, 6.794, 18.097], [3.216, 2.25, 17.302], [5.079, 2.37, 21.568], [8.818, 4.3, 17.387], [4.022, 7.551, 21.321], [6.895, 9.358, 20.422], [10.248, 6.451, 16.242], [8.262, 4.213, 24.829], [3.82, 6.144, 19.738], [6.792, 0.838, 23.417], [7.997, 7.202, 17.502], [2.55, 1.125, 19.928], [7.023, 2.652, 25.312], [9.654, 5.946, 24.841], [4.179, 0.84, 23.468], [4.38, 5.928, 25.352], [9.163, 2.389, 17.511], [3.055, 1.036, 25.114], [4.781, 7.414, 17.195], [0.751, 8.42, 16.2], [8.404, 1.129, 11.337], [0.934, 2.48, 21.995], [0.713, 2.815, 16.889], [3.627, 1.124, 14.451], [7.452, 7.522, 14.15], [2.481, 6.771, 16.041], [9.625, 1.645, 21.005], [8.6, 8.444, 19.77], [4.873, 10.405, 16.331], [10.708, 3.781, 19.773], [9.9, 5.902, 18.781], [5.425, 8.089, 19.762], [8.26, 5.732, 15.393], [0.718, 1.946, 14.126], [6.174, 5.902, 18.473], [9.842, 4.122, 14.551], [2.867, 6.029, 12.875], [7.272, 2.074, 18.073], [2.765, 3.729, 20.306], [1.144, 9.728, 19.529], [4.422, 6.699, 14.684], [9.004, 1.825, 15.667], [0.388, 8.684, 14.169], [5.244, 9.458, 10.893], [5.141, 2.773, 15.671], [5.507, 3.901, 19.513], [7.704, 0.62, 20.592], [1.203, 4.892, 15.791], [2.749, 2.622, 12.615]]}, "run_times": ["melt and quench of 2 cells with the learned potential PET-MAD, 64 runs (174 atoms): 2,532 to 4,941 s each on 4 vCPUs (AMD EPYC, Intel Xeon).", "r²SCAN relaxation in VASP, 127 runs (174 atoms): 2,236 to 8,205 s each on 16 vCPUs (AMD EPYC, Intel Xeon).", "HSE06 single point in VASP, 4 runs (174 atoms): 1,864 to 2,504 s each on 16 vCPUs (AMD EPYC, Intel Xeon)."]}